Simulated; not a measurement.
{"series": "Core levels of Ge(100)", "what_changes": "how the surface is ended", "about": "These values are gathered from the members' own records, and the series may have further members that aren't given here. A pair of members is compared in the methods that have both. The methods disagree on it if two put it in opposite orders, each by more than any stated margin, and it's otherwise too close to tell if one is within that margin. Signs are counted likewise. A percentage is null where the mean size is within the margin. Agreement between methods doesn't show that they're right.", "quantities": [{"quantity": "shift from the substrate's own line, of a top atom of the substrate's cation, metal or semiconductor, in eV", "methods_and_checks": ["Plane-wave PAW DFT in VASP 6.6.1, as the difference of total energies with and without a core hole, corrected on a surface for the hole's periodic images. Each functional takes the same structure, which r²SCAN+rVV10 in our DFT code relaxed, mostly from a learned potential's proposal. Each element's binding energies are tied to one measured line, so the functionals' agreement on their size shows little, and it's their changes between members that test them. The runs have a frozen core, and on our test molecules r²SCAN's 2p shifts of Al, Si, P and S were on average 6 to 7% larger than all-electron PySCF's, by up to 0.6 eV, and some metals' were off by as large a share or more. A small shift whose initial- and final-state parts nearly cancel can be off by a larger one. A member with unlike atoms of an element gives the sort that its note names. Unless the quantity names an element, that atom can be of another element from one member to the next, as the one that binds comes first. Outside metals each face has its own zero, its vacuum level, so a change of binding energy between faces includes that of their potentials, and spectra wouldn't show it as it stands. Members can differ in their site and coverage, and their own records have the known errors."], "members": [{"member": "bare Ge(100), with buckled dimers (p(2×2))", "note": "3d5/2 of Ge bonded to 3 Ge; only the highest 4 of the 8 such atoms", "r²SCAN": -0.51, "HSE06": -0.47, "PBEsol": -0.45}, {"member": "Ge(100)-(2×1), with one Cl on each dimer atom", "note": "3d5/2 of Ge bonded to Cl and 3 Ge", "r²SCAN": 0.52, "HSE06": 0.53, "PBEsol": 0.48}, {"member": "Ge(100)-(2×1), with one H on each dimer atom", "note": "3d5/2 of Ge bonded to H and 3 Ge", "r²SCAN": 0.15, "HSE06": 0.15, "PBEsol": 0.12}, {"member": "Ge(100)-(2×1), with one OH and one H on each dimer, and every OH on the same side of the row", "note": "3d5/2 of Ge bonded to O and 3 Ge", "r²SCAN": 0.51, "HSE06": 0.52, "PBEsol": 0.47}, {"member": "Ge(100)-(2×1), with one SH and one H on each dimer, and every SH on the same side of the row", "note": "3d5/2 of Ge bonded to H and 3 Ge; its sort is unchecked against measurements", "r²SCAN": 0.1, "HSE06": 0.1, "PBEsol": 0.08}], "agreement": {"margin": 0.1, "all methods": {"on_each_member's_sign": {"agree": 4, "disagree": 0, "too_close_to_tell": 1}, "on_each_pair's_order": {"agree": 8, "disagree": 0, "too_close_to_tell": 2}}, "HSE06 against r²SCAN": {"on_each_member's_sign": {"agree": 4, "disagree": 0, "too_close_to_tell": 1}, "on_each_pair's_order": {"agree": 8, "disagree": 0, "too_close_to_tell": 2}, "mean_difference": 0.012, "mean_absolute_difference_as_percent_of_the_mean_size": 3.4, "mean_absolute_difference_in_changes_between_members_as_percent_of_their_mean_size": 3.6}, "PBEsol against r²SCAN": {"on_each_member's_sign": {"agree": 4, "disagree": 0, "too_close_to_tell": 1}, "on_each_pair's_order": {"agree": 8, "disagree": 0, "too_close_to_tell": 2}, "mean_difference": -0.014, "mean_absolute_difference_as_percent_of_the_mean_size": 10.6, "mean_absolute_difference_in_changes_between_members_as_percent_of_their_mean_size": 8.9}}}]}